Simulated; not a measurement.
{"material": "amorphous SiO₂/largely crystalline HfO₂ with an oxide layer of 75% Ca and 25% V", "family": "dipole layers between amorphous silica and largely crystalline hafnia", "design": {"dopant": "Ca", "codopant": "V", "share": 25}, "added_cations_1e14_per_cm2": {"Ca": 5.44, "V": 1.81}, "method": "Learned potentials made this structure. NEP89 quenched the two films, and PET-MAD relaxed them, and then, with every mass set to 25 u, melted the middle of the stack at 5000 K, held it at 3200 K for 4.5 ps, cooled it to 1400 K in 9 ps and then to 100 K, and relaxed it. r²SCAN at 500 eV (PAW, Γ point, dipole correction) then relaxed it for up to 12 steps, towards 0.12 eV/Å. Atoms tagged 0 stayed where the potentials put them, and those tagged 2 moved as one body. The undoped stacks' and crystalline oxides' values were calculated beforehand in the DFT code, with the same PAW files. A threshold shift is the vacuum step of a blank, which is the same stack with a layer of HfO₂, less this stack's.", "check_against_measurements": "This method missed its check: for six elements, differences between mean shifts were 0.32 V off, where 0.25 was allowed and predicting no change gives 0.44. That supports a large change's direction, and not its size. The other quantities are unchecked. No measured shift was compared for Ca. No measured shift was compared for V.", "limits": "There is no silicon channel, gate metal or fixed charge, and the layer was put at the interface by hand. The potentials have no explicit long-range electrostatics. PET-MAD's energies favour large dipoles more than r²SCAN's do, so it probably exaggerates differences between layers. The slab's free faces can set its gap. The melt's height is fixed by an assumed volume for each oxide, which the added thickness mostly repeats.", "note": "This is one small glass. Its step scatters from glass to glass by 0.6 to 1.2 V, depending on the layer, so only the mean of many is a prediction. A state's shares are as the DFT code divides it among the atoms, and another division would give other shares.", "zero_of_the_shifts": "The blank only adds HfO₂ to HfO₂, which should shift nothing, yet its vacuum step lies 0.26 ± 0.05 V from that of the stack with no layer, for an unknown cause. So the zero of these shifts is unsure by about that much, and those from the blank were mostly more negative than the measured ones.", "threshold_shift_of_all_cells_V": {"mean": -0.585, "standard_error": 0.078, "cells": 127, "mean_from_the_stack_with_no_layer": -0.326}, "r2SCAN": {"vacuum_step_hafnia_less_silica_eV": -1.233, "slab_gap_eV": 2.558, "highest_filled_state_shares": {"O": 0.94, "Si": 0.03, "Hf": 0.01, "Ca": 0.01, "V": 0.0}, "lowest_empty_state_shares": {"O": 0.28, "Si": 0.01, "Hf": 0.01, "Ca": 0.01, "V": 0.69}, "threshold_shift_V": -0.106, "largest_force_left_eV_per_angstrom": 0.094, "dopants": {"Ca": {"effective_coordination_number": 4.61, "oxygen_bond_angstrom": 2.339, "share_of_its_oxygens_on_Si": 0.39, "share_of_its_oxygens_on_Hf": 0.57}, "V": {"effective_coordination_number": 3.85, "oxygen_bond_angstrom": 1.703, "share_of_its_oxygens_on_Si": 0.5, "share_of_its_oxygens_on_Hf": 0.12}}, "Si_O_Si_bridges": 43, "oxygens_on_one_Si": 11, "O_O_bonds": 0}, "structure_from_the_learned_potentials": {"cell_angstrom": [10.5, 10.5, 29.0], "elements": "O Si O O O O Si O O O Si O O O Si O O Si O Si O Si O O O Si O Si Si O Si Si O O O O Si O O O O O Si O O O O O Si Si Si Si O O O O O O O O Si O O Si Si Si O O Si O Si O Hf O O O Hf Hf Hf O O O Hf Hf O O O Hf Hf O O Hf O O O O Hf O O Hf Hf Hf O O O O O O Hf O Hf O O O O O Hf O Hf Hf O Hf O Hf O O O O O O Hf O Hf O O O O O Hf Hf O O O O O O O Ca O Ca O Ca Ca V Ca O V O O O O Ca O", "tags": "1010111101100101101110101000101111011100001000010010101001000001011011002222222111221221121211111221122211222111212121212121212122112212121112111111111111111111111", "positions_angstrom": [[5.907, 1.637, 12.724], [9.276, 6.598, 8.79], [1.525, 10.203, 10.565], [2.996, 5.014, 5.072], [7.884, 2.3, 11.096], [9.269, 8.149, 11.759], [7.358, 5.275, 13.82], [9.952, 5.634, 12.527], [1.563, 6.036, 6.804], [8.729, 6.159, 10.226], [0.307, 0.712, 10.888], [9.256, 2.443, 7.357], [2.486, 1.594, 8.797], [9.952, 0.155, 12.168], [8.118, 1.306, 7.246], [9.677, 0.858, 9.722], [4.352, 2.571, 10.76], [5.619, 5.34, 8.344], [3.114, 8.321, 11.204], [3.076, 9.762, 10.439], [5.718, 9.463, 15.995], [3.418, 9.474, 7.327], [3.362, 1.921, 13.18], [8.483, 7.932, 8.271], [4.122, 0.099, 11.422], [4.455, 5.193, 5.775], [5.246, 6.572, 5.413], [1.819, 4.564, 6.14], [4.412, 1.576, 11.993], [4.248, 5.209, 7.433], [0.109, 0.498, 15.847], [1.776, 2.896, 9.615], [1.852, 7.119, 13.335], [7.457, 6.315, 12.568], [0.328, 7.123, 8.736], [3.775, 4.949, 12.36], [8.65, 9.593, 12.151], [2.664, 4.137, 10.242], [0.644, 3.569, 8.644], [4.739, 2.2, 7.49], [10.146, 8.079, 6.362], [4.772, 8.794, 6.751], [8.896, 6.558, 11.804], [6.522, 4.073, 7.824], [7.016, 1.912, 6.212], [3.622, 9.763, 8.929], [6.17, 6.789, 7.871], [7.679, 10.198, 10.933], [5.922, 2.996, 6.733], [5.887, 7.631, 6.498], [8.085, 1.029, 10.086], [8.675, 8.676, 6.846], [2.715, 2.688, 15.826], [8.685, 10.321, 6.894], [1.033, 2.2, 10.935], [0.257, 4.085, 6.037], [2.465, 3.141, 6.661], [5.802, 5.11, 14.272], [2.119, 8.528, 7.18], [7.323, 1.287, 8.661], [10.026, 3.853, 7.49], [3.101, 0.407, 6.594], [5.366, 3.873, 5.473], [4.425, 4.233, 10.947], [0.922, 7.451, 7.242], [6.922, 2.922, 12.236], [5.961, 4.069, 11.713], [9.201, 5.213, 7.891], [4.388, 5.629, 13.746], [5.047, 5.26, 9.836], [3.167, 1.871, 7.342], [7.318, 8.254, 6.008], [9.755, 2.392, 22.398], [8.4, 9.396, 23.858], [3.149, 5.892, 23.868], [8.4, 5.891, 23.86], [9.768, 5.891, 22.391], [7.098, 4.139, 23.497], [9.768, 9.393, 22.389], [7.075, 6.021, 19.775], [4.434, 8.04, 18.094], [4.17, 0.546, 18.11], [1.853, 7.641, 23.498], [7.105, 7.642, 23.489], [1.97, 9.094, 19.334], [8.341, 0.656, 21.908], [5.95, 2.394, 23.926], [10.472, 2.392, 18.444], [8.256, 7.644, 19.666], [3.092, 4.134, 21.917], [4.109, 4.016, 18.014], [1.845, 0.644, 23.505], [9.535, 5.884, 20.223], [4.26, 9.344, 20.341], [6.813, 2.42, 20.176], [1.728, 5.96, 20.182], [5.938, 9.407, 17.995], [0.697, 2.392, 23.928], [5.62, 4.139, 22.113], [5.517, 2.415, 18.609], [3.044, 4.374, 19.812], [4.515, 5.892, 22.396], [0.372, 4.139, 22.115], [5.96, 5.897, 23.918], [6.71, 0.847, 18.168], [9.413, 2.435, 20.214], [3.104, 7.644, 21.914], [5.619, 0.646, 22.113], [4.503, 2.393, 22.405], [9.458, 4.222, 18.276], [3.087, 0.429, 19.782], [4.379, 5.863, 20.199], [5.961, 9.39, 23.919], [10.034, 7.664, 18.318], [5.63, 7.644, 22.102], [6.739, 3.913, 18.14], [7.098, 0.645, 23.497], [9.352, 0.615, 18.342], [4.515, 9.394, 22.397], [0.209, 9.605, 18.594], [3.141, 2.395, 23.886], [3.22, 7.533, 19.698], [8.342, 4.133, 21.909], [8.009, 4.221, 19.754], [0.708, 5.895, 23.922], [9.559, 9.414, 20.285], [3.149, 9.395, 23.87], [1.262, 1.046, 19.264], [0.371, 0.646, 22.114], [3.09, 0.656, 21.919], [2.581, 4.696, 16.651], [0.691, 5.224, 16.532], [1.847, 4.139, 23.504], [8.392, 2.394, 23.877], [1.166, 10.183, 16.83], [0.382, 7.643, 22.105], [7.303, 7.877, 17.768], [8.355, 7.644, 21.904], [7.988, 0.683, 19.836], [0.402, 5.773, 18.601], [4.015, 2.403, 20.159], [0.707, 9.389, 23.921], [10.355, 2.057, 16.391], [2.571, 6.253, 17.963], [7.05, 9.364, 19.832], [3.397, 5.415, 14.993], [4.584, 7.229, 13.397], [9.734, 4.143, 15.266], [1.085, 0.832, 14.514], [1.429, 5.034, 12.116], [9.38, 10.051, 15.64], [5.685, 9.881, 13.837], [3.304, 9.484, 16.418], [2.064, 2.247, 14.344], [8.145, 8.26, 15.548], [7.761, 9.415, 13.463], [3.086, 8.1, 12.978], [1.108, 3.523, 13.875], [3.26, 9.419, 14.026], [8.2, 5.796, 15.073], [1.518, 3.783, 18.597], [5.716, 5.953, 18.024], [7.782, 3.667, 13.44]]}, "structure_after_r2SCAN": {"cell_angstrom": [10.5, 10.5, 29.0], "elements": "O Si O O O O Si O O O Si O O O Si O O Si O Si O Si O O O Si O Si Si O Si Si O O O O Si O O O O O Si O O O O O Si Si Si Si O O O O O O O O Si O O Si Si Si O O Si O Si O Hf O O O Hf Hf Hf O O O Hf Hf O O O Hf Hf O O Hf O O O O Hf O O Hf Hf Hf O O O O O O Hf O Hf O O O O O Hf O Hf Hf O Hf O Hf O O O O O O Hf O Hf O O O O O Hf Hf O O O O O O O Ca O Ca O Ca Ca V Ca O V O O O O Ca O", "tags": "1010111101100101101110101000101111011100001000010010101001000001011011002222222111221221121211111221122211222111212121212121212122112212121112111111111111111111111", "positions_angstrom": [[6.003, 1.591, 12.637], [9.276, 6.598, 8.79], [1.61, 10.167, 10.638], [2.996, 5.014, 5.072], [8.039, 2.186, 11.039], [9.347, 8.094, 11.767], [7.562, 5.064, 13.832], [10.122, 5.564, 12.352], [1.563, 6.036, 6.804], [8.672, 6.171, 10.207], [0.342, 0.648, 10.846], [9.256, 2.443, 7.357], [2.486, 1.594, 8.797], [9.948, 0.124, 12.105], [8.118, 1.306, 7.246], [9.75, 0.718, 9.626], [4.538, 2.482, 10.604], [5.619, 5.34, 8.344], [3.209, 8.219, 11.162], [3.14, 9.681, 10.451], [6.004, 9.032, 15.916], [3.418, 9.474, 7.327], [3.418, 1.847, 12.95], [8.483, 7.932, 8.271], [4.266, -0.007, 11.349], [4.455, 5.193, 5.775], [5.246, 6.572, 5.413], [1.819, 4.564, 6.14], [4.544, 1.489, 11.842], [4.248, 5.209, 7.433], [0.385, 0.03, 15.571], [1.767, 2.873, 9.61], [2.063, 6.994, 13.348], [7.654, 6.224, 12.692], [0.328, 7.123, 8.736], [3.935, 4.74, 12.32], [8.682, 9.533, 12.082], [2.731, 4.029, 10.256], [0.644, 3.569, 8.644], [4.739, 2.2, 7.49], [10.146, 8.079, 6.362], [4.772, 8.794, 6.751], [9.003, 6.501, 11.772], [6.522, 4.073, 7.824], [7.016, 1.912, 6.212], [3.622, 9.763, 8.929], [6.17, 6.789, 7.871], [7.734, 10.084, 10.825], [5.922, 2.996, 6.733], [5.887, 7.631, 6.498], [8.164, 0.924, 10.019], [8.675, 8.676, 6.846], [2.95, 2.251, 15.627], [8.685, 10.321, 6.894], [1.0, 2.16, 10.902], [0.257, 4.085, 6.037], [2.465, 3.141, 6.661], [5.99, 4.902, 14.256], [2.119, 8.528, 7.18], [7.323, 1.287, 8.661], [10.026, 3.853, 7.49], [3.101, 0.407, 6.594], [5.366, 3.873, 5.473], [4.544, 4.127, 10.878], [0.922, 7.451, 7.242], [7.058, 2.832, 12.134], [6.135, 3.998, 11.584], [9.201, 5.213, 7.891], [4.593, 5.418, 13.667], [5.058, 5.262, 9.832], [3.167, 1.871, 7.342], [7.318, 8.254, 6.008], [10.148, 1.895, 22.13], [8.794, 8.898, 23.591], [3.543, 5.394, 23.6], [8.793, 5.394, 23.592], [10.161, 5.393, 22.123], [7.492, 3.642, 23.229], [10.161, 8.896, 22.122], [7.465, 5.518, 19.454], [4.802, 7.429, 17.844], [4.51, 0.08, 17.852], [2.246, 7.144, 23.23], [7.498, 7.145, 23.222], [2.428, 8.599, 18.891], [8.735, 0.158, 21.64], [6.344, 1.897, 23.658], [10.862, 1.877, 18.215], [8.637, 7.159, 19.41], [3.485, 3.637, 21.649], [4.48, 3.532, 17.744], [2.239, 0.146, 23.237], [9.897, 5.354, 19.975], [4.695, 8.862, 20.015], [7.186, 1.954, 19.921], [2.098, 5.455, 19.996], [6.211, 8.907, 17.938], [1.091, 1.895, 23.66], [6.014, 3.642, 21.845], [5.89, 1.929, 18.354], [3.432, 3.889, 19.558], [4.909, 5.395, 22.128], [0.765, 3.642, 21.847], [6.353, 5.4, 23.65], [7.056, 0.332, 17.97], [9.796, 1.941, 19.953], [3.497, 7.147, 21.646], [6.013, 0.149, 21.846], [4.897, 1.896, 22.137], [9.813, 3.703, 17.984], [3.46, -0.057, 19.52], [4.768, 5.362, 19.946], [6.354, 8.893, 23.652], [10.411, 7.162, 18.103], [6.024, 7.146, 21.834], [7.138, 3.381, 17.828], [7.492, 0.148, 23.229], [9.716, 0.115, 18.086], [4.908, 8.896, 22.13], [0.583, 9.107, 18.324], [3.535, 1.898, 23.618], [3.581, 6.996, 19.443], [8.736, 3.636, 21.641], [8.381, 3.721, 19.486], [1.102, 5.398, 23.654], [9.969, 8.924, 20.023], [3.542, 8.898, 23.602], [1.624, 0.508, 19.018], [0.765, 0.149, 21.846], [3.484, 0.158, 21.651], [2.889, 4.207, 16.449], [1.018, 4.79, 16.364], [2.24, 3.642, 23.236], [8.785, 1.897, 23.609], [1.452, 9.707, 16.526], [0.776, 7.145, 21.837], [7.637, 7.459, 17.58], [8.748, 7.147, 21.636], [8.369, 0.199, 19.586], [0.77, 5.286, 18.396], [4.395, 1.907, 19.895], [1.101, 8.892, 23.653], [10.672, 1.578, 16.173], [2.906, 5.724, 17.807], [7.446, 8.878, 19.666], [3.568, 5.143, 14.863], [4.771, 7.001, 13.301], [9.811, 3.726, 15.47], [1.285, 0.434, 14.214], [1.577, 4.842, 12.246], [9.64, 9.608, 15.377], [5.812, 9.972, 13.946], [3.577, 8.863, 16.328], [2.156, 1.928, 14.174], [8.199, 8.0, 15.305], [7.771, 9.396, 13.375], [3.305, 7.938, 12.925], [1.142, 3.207, 13.86], [3.546, 9.234, 13.988], [8.37, 5.467, 15.143], [1.88, 3.273, 18.384], [6.172, 5.465, 17.633], [7.941, 3.497, 13.355]]}, "run_times": ["melt and quench of 2 cells with the learned potential PET-MAD, 64 runs (163 atoms): 2,409 to 5,309 s each on 4 vCPUs (AMD EPYC, Intel Xeon).", "r²SCAN relaxation, 127 runs (163 atoms): 123 to 1,104 s each on 16 vCPUs (AMD EPYC, Intel Xeon).", "HSE06 single point, 4 runs (163 atoms): 705 to 958 s each on 16 vCPUs (AMD EPYC, Intel Xeon)."]}